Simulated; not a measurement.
{"material": "amorphous Si₆₇La₃₃ oxynitride with 55% N", "family": "silicate glasses and oxynitrides", "design": {"base": "Si", "second": "La", "second_percent": 33, "third": null, "third_percent": 0, "fourth": null, "fourth_percent": 0, "nitrogen": 55}, "nominal_atomic_percent": {"La": 13.53, "N": 32.45, "O": 26.55, "Si": 27.47}, "method": "The learned potential PET-MAD-S 1.6 cooled 6 melts of about 101 atoms (starting temperature 3500 to 4100 K) at 76 to 90 K/ps, with its pressure corrected to DFT's, to 45% of their starting temperature, and then to 300 K in a few ps. r²SCAN+rVV10 then relaxed each glass's atoms and volume at 0 K. Springs kept the hot anions from pairing. So fast a quench leaves more disorder than a real glass has, and the composition may really crystallise or unmix. VASP then calculated the cells in r²SCAN+rVV10 at one k-point, without spin. A cell counts as relaxed if no force is over 0.15 eV/Å. A learned potential proposes how the ions follow a strain or a field, and directions in which it slides are pinned. That can leave one cell's modulus a fifth too high. The moduli are Voigt's averages, an upper bound. Neighbours are counted within 1.32 times the cation's usual distance to its three nearest anions, and their means are over the cations. The mean bond length averages each kind of bond's median. The formation energy is from the elements' crystals and molecules, whose runs had their own cutoff and k-meshes, with no correction. ε∞ and the Born charges are plain r²SCAN's. The spectrum is VASP's r²SCAN+U, with a U of 3 eV on La's 4f shell, in Dudarev's form. It is of independent electrons on a 2×2×2 mesh, with the empty bands raised by HSE06's shift from r²SCAN+U's levels. Tauc's line is fitted where α is 30,000 to 200,000 per cm, and no gap is given where it ends well below the cells' lowest transitions. The index is at 633 nm, from ε∞ in a finite field, with that spectrum's dispersion.", "check_against_measurements": {"summary": "Against measurements on dense films and bulk glasses of oxides and oxynitrides, this method's mean error, and its root-mean-square error in a change, were: density 1% low and 5% (45 cases); Young's modulus 18% low and 21% (29 cases); index 1% high and 3% (34 cases); dielectric constant κ 3% low and 37% (76 cases); Tauc gap 13% low and 23% (31 cases, and 1 with no value). Over amorphous materials of all sorts, they were 1% high and 2% for 50 bond lengths, and 1% high and 13% for 53 coordination numbers. No formation energy or thermal conductivity was compared. Those cases had no U on La, so the Tauc gap and the index with it haven't been compared with measurements.", "properties": {"density": {"bar": "met", "least_change_taken_as_resolved": "12%"}, "Young's modulus": {"bar": "missed, with an error in a change of 21% (23% among films), against a bar of 11% and 64% for predicting no change", "least_change_taken_as_resolved": "26%"}, "refractive index": {"bar": "missed, with an error in a change of 4.1% among films, against a bar of 3.5% and 19% for predicting no change", "least_change_taken_as_resolved": "7%"}, "dielectric constant κ": {"bar": "missed, with an error in a change of 37% (45% among films), against a bar of 15% and 90% for predicting no change", "least_change_taken_as_resolved": "45%"}, "Tauc gap": {"bar": "missed, with an error in a change of 23%, against a bar of 9% and 39% for predicting no change", "least_change_taken_as_resolved": "26%"}, "mean bond length": {"bar": "missed, with an error in a change of 2.7% among films, against a bar of 2% and 22% for predicting no change", "least_change_taken_as_resolved": "4%"}, "mean coordination number": {"bar": "missed, with an error in a change of 13% (15% among films), against a bar of 10% and 69% for predicting no change", "least_change_taken_as_resolved": "17%"}}}, "known_limit": "In the comparison with measurements, five of nine films with much La or Zr had a calculated κ of 1.6 to 1.8 times the measured one, though two of LaLuO₃ had a third too little. So a rise in κ that comes from adding either may not be real.", "density_g_per_cm3": {"mean": 4.343, "standard_error": 0.025, "cells": 6}, "youngs_modulus_gpa": {"mean": 119.835, "standard_error": 6.56, "cells": 6}, "refractive_index": {"mean": 2.016, "standard_error": 0.004, "cells": 3}, "static_dielectric_constant": {"mean": 13.507, "standard_error": 0.276, "cells": 3}, "tauc_gap_ev": {"mean": 3.934, "standard_error": 0.079, "cells": 3}, "mean_coordination": {"mean": 4.948, "standard_error": 0.042, "cells": 6}, "mean_bond_length_angstrom": {"mean": 2.099, "standard_error": 0.009, "cells": 6}, "formation_energy_ev_per_atom": {"mean": -2.186, "standard_error": 0.011, "cells": 6}, "reuss_lower_bound_on_youngs_modulus_gpa": 110.915, "neighbours": {"La": {"N": {"number": 3.524, "median_distance_angstrom": 2.615}, "O": {"number": 3.354, "median_distance_angstrom": 2.517}}, "N": {"La": {"number": 1.474, "median_distance_angstrom": 2.615}, "Si": {"number": 2.224, "median_distance_angstrom": 1.723}}, "O": {"La": {"number": 1.708, "median_distance_angstrom": 2.517}, "Si": {"number": 1.41, "median_distance_angstrom": 1.655}}, "Si": {"N": {"number": 2.627, "median_distance_angstrom": 1.723}, "O": {"number": 1.367, "median_distance_angstrom": 1.655}}}, "spectrum": {"note": "Near and below the gap it includes the defect states that so fast a quench leaves.", "photon_energy_ev": [2.9, 3.4, 3.9, 4.4, 4.9, 5.4, 5.9, 6.4, 6.9], "epsilon_2": [0.045, 0.04, 0.032, 0.14, 0.474, 0.94, 1.478, 2.226, 2.859]}, "notes_on_the_results": {"remarks": ["Cell 2 gave no response to a field. Its gap in r²SCAN is under 0.25 eV, which is too narrow for a finite field.", "HSE06's highest filled and lowest empty levels at Γ, which may be a defect's, lie 4.05, 0.20, 3.91, 3.93 eV apart in the cells. It puts the six levels on each side of the gap 0.88 eV further apart, on average, than r²SCAN+U does.", "Tauc's line is fitted to the cells' mean r²SCAN+U spectrum of independent electrons, raised by that much, where α is 30,000 to 200,000 cm⁻¹. α first reaches 10,000 cm⁻¹ at 4.35 eV and 100,000 cm⁻¹ at 5.40 eV, in the mean spectrum without one cell whose r²SCAN+U gap is under 1 eV and under half of the widest cell's.", "The cells' own indices are 2.024, 2.014, 2.010, and those cells' mean density is 4.338 g/cm³."]}, "run_times": ["melt and quench on the learned potential PET-MAD-S 1.6 (with VASP's single points, to correct its pressure), 6 runs (100 to 105 atoms): 3,263 to 3,988 s each on 4 vCPUs (Intel Xeon).", "r²SCAN+rVV10 relaxation in VASP, 6 runs (100 to 105 atoms): 501 to 18,382 s each on 16 vCPUs (AMD EPYC, Intel Xeon).", "r²SCAN response to a field in VASP, 3 runs (100 to 105 atoms): 1,662 to 3,136 s each on 16 vCPUs (AMD EPYC, Intel Xeon).", "r²SCAN+rVV10 force constants in VASP, 3 runs (100 to 105 atoms): 561 to 1,096 s each on 16 vCPUs (AMD EPYC).", "r²SCAN+rVV10 elastic constants in VASP, 6 runs (100 to 105 atoms): 930 to 5,457 s each on 16 vCPUs (AMD EPYC, Intel Xeon).", "HSE06 levels in VASP, 4 runs (100 to 105 atoms): 200 to 1,364 s each on 16 vCPUs (AMD EPYC).", "r²SCAN response to a field in VASP, with no result: 292 s on 16 vCPUs (Intel Xeon).", "r²SCAN+U levels in VASP, 4 runs (100 to 105 atoms): 169 to 254 s each on 4 vCPUs (AMD EPYC).", "r²SCAN+U optical spectrum in VASP, 4 runs (100 to 105 atoms): 673 to 1,274 s each on 16 vCPUs (AMD EPYC, Intel Xeon)."]}